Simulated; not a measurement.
{"subject": "Diffusion of one Rh adatom on Mo(110)", "series": ["Adatoms on Mo(110), in which the adatom changes", "Rh adatoms on metals' bcc (110) faces, in which the substrate's metal changes"], "substrate": "The cell has Mo₆₄ and one adatom, in 10.89 × 10.89 Å at 109°, and is 22.2 Å high. It was cut from the bcc crystal (a = 3.143 Å in r²SCAN+rVV10), with close-packed rows along x, and its lowest 32 atoms are held. The clean slab was relaxed in each semilocal method, also from one random shake, which found nothing lower by over 0.02 eV. No other reconstruction was tried, whatever the real face does.", "method": {"r²SCAN+rVV10": "Plane-wave PAW in the DFT code, with a cutoff of 450 eV (the middle of a smooth one), 3 × 3 k-points centred on Γ, Gaussian smearing of 0.15 eV extrapolated to zero, and a dipole correction. Sites and saddles were run without spin, unless a test of each found a lower magnetic state. Each site and saddle is converged to 0.03 eV/Å on DFT's own forces, and each saddle's DFT curvature along its path is negative or nearly zero, unless a doubt says otherwise. Forces had an SCF tolerance of 1e-6 eV an atom, which is looser than the default. Each energy had the default, and the program's search for lower electronic states.", "PBEsol": "Converged in the same way at its own lattice constant (-0.4%), with a cutoff of 420 eV. Its points began at r²SCAN+rVV10's, and it had no search of its own for other sites or paths.", "RPBE": "Converged in the same way at its own lattice constant (+1.0%), with a cutoff of 420 eV. Its points began at r²SCAN+rVV10's, and it had no search of its own for other sites or paths.", "search": "The learned potential PET-MAD-S v1.6.0 and then PET-OMAD-S v1.0.0, corrected to this case's 10 r²SCAN+rVV10 points, proposed the structures. From 6 unlike places it found 1 site and traced 2 paths between sites, and 2 exchanges with one surface atom, of which DFT followed the lowest if it came within about 0.6 eV of the hops. Every energy here is DFT's, but which sites a saddle joins, and the stability of each point in other directions, rest on that corrected potential. An exchange that DFT didn't follow can still end far below the adatom's lowest site.", "left_out": "The energies have no zero-point or thermal part, and no spin–orbit coupling. The cell is neutral, and the surface has no defects but those named."}, "known_errors": ["Against 87 measured barriers on flat faces, mostly of metals, r²SCAN+rVV10's median error is 26% (0.08 eV), more often too high than too low, which misses our mark of 20%. Between cases that share an adatom or a substrate and differ by over 0.1 eV, it has the right order in 169 of 186 pairs, with a mean error of 47% of the mean difference. The measurements have errors too, and those of different laboratories sometimes differ severalfold. On the 67 that all three have, the median errors are 25% in r²SCAN+rVV10, 26% in PBEsol and 19% in RPBE.", "Against 26 measured adsorption energies of metal atoms, nearly all on metals, r²SCAN+rVV10's median error is 26% (0.53 eV; always guessing the measured median gives 15%), and it binds too strongly in 21. That misses our mark of 10%.", "A harder search from other starts, begun on another potential, was made for 24 random cases of this sort. It changed none of 31 barriers by over 0.03 eV, and 2 more had a value in only one of the searches. Rearranged structures are only met by chance, and it met one over 0.1 eV below the usual search's lowest in 1 of those cases. In one its lowest site was 1.6 eV (20%) higher.", "In 15 random cases on flat metals, two more layers with a finer k-mesh and more vacuum changed barriers by a mean of 0.01 eV (2% of their mean size) and at most 0.03 eV, and adsorption energies by a mean of 0.04 eV (1% or less of their mean size) and at most 0.14 eV. In 1 case the larger cell gave no barrier. In one more the two cells' lowest sites were unlike structures, 2.8 eV apart.", "In 11 random cases on flat metals, a wider cell changed barriers by a mean of 0.01 eV (3% of their mean size) and at most 0.07 eV, and adsorption energies by a mean of 0.04 eV (1% of their mean size) and at most 0.11 eV. In one more the two cells' lowest sites were unlike structures, 1.1 eV apart."], "meanings": "An adsorption energy is from the clean slab and the free atom, and is negative where the atom binds. A barrier for hopping is the highest saddle on the lowest route that was found from the adatom's lowest site to a copy of it, less that site's energy. A structure counts as rearranged, and not as a site, if an atom of the slab has left its place, or if the adatom lies over 2 Å below where it would touch the slab from above (by covalent radii).", "energies_eV": {"barrier for hopping, in the easiest direction": {"r²SCAN+rVV10": 0.657, "PBEsol": 0.668, "RPBE": 0.599}, "adsorption energy": {"r²SCAN+rVV10": -6.005, "PBEsol": -6.81, "RPBE": -5.458}}, "agreement_between_methods": ["The barrier for hopping spans 0.069 eV among these 3 methods, or 11% of their mean size.", "The adsorption energy spans 1.352 eV among these 3 methods, or 22% of their mean size.", "They agree on the sign of each energy that more than one of them gives."], "rates_per_second": {"about": "At 25, 100, 250 and 400 °C, for crossing one copy of that saddle from the site that its barrier counts from, by transition-state theory with no tunnelling or recrossing. Every method takes r²SCAN+rVV10's prefactors, which treat the adatom alone, on a held slab, as a quantum harmonic oscillator. The prefactors haven't been checked against measurements, and an error of 0.1 eV in a barrier changes a rate 49-fold at 25 °C and 5.6-fold at 400 °C.", "hopping, in the easiest direction": {"prefactor": "1.7e12, 1.7e12, 1.7e12, 1.7e12 (from vibrations of 1.7, 3.1 and 6.1 THz at the site, and 3.1 and 6.1 THz across the saddle)", "r²SCAN+rVV10": "1.3e1, 2.3e3, 8.0e5, 2.1e7", "PBEsol": "8.8e0, 1.6e3, 6.3e5, 1.7e7", "RPBE": "1.3e2, 1.4e4, 2.9e6, 5.6e7", "fastest_over_slowest": "15, 8.5, 4.6, 3.3"}}, "routes_in_r²SCAN+rVV10": {"barrier for hopping, in the easiest direction": "Routes of this height span the whole plane. On the corrected potential one of them has 1 move, of 2.7 Å, and advances by (0.9, -2.6) Å."}, "sites_and_saddles_in_r²SCAN+rVV10": {"lowest site": {"place": "a long bridge (the lattice's own site)", "nearest_neighbours_A": "2 Mo at 2.43, 2 Mo at 2.83", "height_over_the_clean_slab's_outermost_atom_A": 1.83, "most_displaced_atom_of_the_slab": "Mo, by 0.08 Å", "adatom's_Bader_charge_e": -0.66, "adatom's_Hirshfeld_moment_muB": 0.0, "change_in_the_work_function_eV": -0.22, "atoms_around_the_adatom_A": "Rh 0.00 0.00 0.00; Mo 0.95 1.34 -1.79; Mo -0.95 -1.34 -1.79; Mo -1.80 1.27 -1.78; Mo 1.80 -1.27 -1.78; Mo 0.00 0.00 -3.95"}, "saddle of the hop": {"energy_over_the_lowest_site_eV": 0.657, "place": "a short bridge", "nearest_neighbours_A": "2 Mo at 2.38", "height_over_the_clean_slab's_outermost_atom_A": 1.87, "most_displaced_atom_of_the_slab": "Mo, by 0.12 Å", "adatom's_Bader_charge_e": -0.61, "adatom's_Hirshfeld_moment_muB": 0.0, "change_in_the_work_function_eV": -0.16, "adatom's_rough_share_of_the_motion_along_the_path": 0.94, "atoms_around_the_adatom_A": "Rh 0.00 0.00 0.00; Mo -1.48 -0.01 -1.86; Mo 1.48 0.01 -1.86; Mo -0.44 -2.54 -1.81; Mo 0.44 2.55 -1.81; Mo -2.27 2.55 -1.83; Mo 2.27 -2.55 -1.83"}}, "clean_surface": {"work_function_eV": {"r²SCAN+rVV10": 4.75, "PBEsol": 4.72, "RPBE": 4.43}, "top_layer's_d_band_centre_from_the_Fermi_level_eV": {"r²SCAN+rVV10": {"Mo": -0.22}}}, "free_atom": {"moment_muB": {"r²SCAN+rVV10": 3.0, "PBEsol": 3.0, "RPBE": 3.0}}, "run_times": ["r²SCAN+rVV10 relaxation of a bulk metal in the DFT code (1 atoms): 9 s on 8 vCPUs (AMD EPYC).", "r²SCAN+rVV10 relaxation of a clean slab (64 atoms): 388 s on 16 vCPUs (AMD EPYC).", "search for sites and paths on the learned potential PET-MAD-S v1.6.0 (65 atoms): 150 s on 8 vCPUs (Intel Xeon).", "r²SCAN+rVV10 single points that steer the search in the DFT code, 3 runs (65 atoms): 77 to 244 s each on 16 vCPUs (AMD EPYC, Intel Xeon).", "search for sites and paths on the learned potential PET-OMAD-S v1.0.0, corrected to the DFT points so far, 3 runs (65 atoms): 103 to 249 s each on 8 vCPUs (AMD EPYC, Intel Xeon).", "r²SCAN+rVV10 points that settle a minimum, and its search for lower states, in the DFT code (65 atoms): 411 s on 16 vCPUs (AMD EPYC).", "r²SCAN+rVV10 points that settle a saddle, and its search for lower states, in the DFT code (65 atoms): 1,622 s on 16 vCPUs (Intel Xeon Platinum 8259CL).", "r²SCAN+rVV10 single point of a clean slab, with the search for lower states, in the DFT code (64 atoms): 391 s on 16 vCPUs (AMD EPYC).", "r²SCAN+rVV10 states of a free atom in the DFT code (1 atoms): 35 s on 8 vCPUs (AMD EPYC).", "r²SCAN+rVV10 single points for the adatom's vibrations in the DFT code, 2 runs (65 atoms): 236 to 283 s each on 16 vCPUs (AMD EPYC).", "PBEsol relaxation of a bulk metal in the DFT code (1 atoms): 7 s on 8 vCPUs (AMD EPYC).", "PBEsol relaxation of a clean slab, 2 runs (64 atoms): 19 to 195 s each on 16 vCPUs (AMD EPYC).", "PBEsol single point of a clean slab, with the search for lower states, in the DFT code (64 atoms): 199 s on 16 vCPUs (AMD EPYC).", "PBEsol states of a free atom in the DFT code (1 atoms): 15 s on 8 vCPUs (AMD EPYC).", "PBEsol points that settle a minimum, and its search for lower states, in the DFT code (65 atoms): 293 s on 16 vCPUs (AMD EPYC).", "PBEsol points that settle a saddle, and its search for lower states, in the DFT code (65 atoms): 526 s on 16 vCPUs (Intel Xeon).", "RPBE relaxation of a bulk metal in the DFT code (1 atoms): 7 s on 8 vCPUs (AMD EPYC).", "RPBE relaxation of a clean slab, 2 runs (64 atoms): 21 to 323 s each on 16 vCPUs (AMD EPYC).", "RPBE single point of a clean slab, with the search for lower states, in the DFT code (64 atoms): 215 s on 16 vCPUs (AMD EPYC).", "RPBE states of a free atom in the DFT code (1 atoms): 13 s on 8 vCPUs (AMD EPYC).", "RPBE points that settle a minimum, and its search for lower states, in the DFT code (65 atoms): 341 s on 16 vCPUs (Intel Xeon).", "RPBE points that settle a saddle, and its search for lower states, in the DFT code (65 atoms): 265 s on 16 vCPUs (AMD EPYC)."]}